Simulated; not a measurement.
{"title": "SiH₃* → SiH₂* + H*, at the two atoms of one dimer (Si–SiH₃ and Si–H) on Si(001)-2×1, strained by +1.5% in its plane", "sort": "decomposition of an adsorbed fragment", "process": "epitaxy on Si from the vapour, or its doping, pretreatment or contamination", "equation": "SiH₃* → SiH₂* + H*", "surface": "Si(001)-2×1, strained by +1.5% in its plane: rows of dimers, eight to a cell. It is clean but for the reacting site. The site is the two atoms of one dimer (Si and Si), of which the first bears SiH₃ and the second H. In the equation, * marks a group on the surface.", "series": [{"series": "decomposition of an adsorbed fragment, as the strain changes (reaction: SiH₃* → SiH₂* + H*; crystal: Si; face: (001)-2×1; cover of the other sites: none; other atom's group: H; at the two atoms of one dimer (Si–SiH₃ and Si–H))", "what_changes": "the strain", "here": "strained by +1.5% in its plane"}, {"series": "decomposition of an adsorbed fragment, as the reaction changes (crystal: Si; face: (001)-2×1; cover of the other sites: none; site: the two atoms of one dimer; other atom's group: H; strain: strained by +1.5% in its plane)", "what_changes": "the reaction", "here": "SiH₃* → SiH₂* + H*, at the two atoms of one dimer (Si–SiH₃ and Si–H)"}, {"series": "decomposition of an adsorbed fragment, as the crystal changes (reaction: SiH₃* → SiH₂* + H*; face: (001)-2×1; cover of the other sites: none; site: the two atoms of one dimer; other atom's group: H; strain: strained by +1.5% in its plane)", "what_changes": "the crystal", "here": "Si, at the two atoms of one dimer (Si–SiH₃ and Si–H)"}], "method": {"slab": "The slab has 7 atomic layers, and was built, before its strain, at the bulk's r²SCAN+rVV10 lattice constants. Its lowest two layers are held, as is the underside's ending of H. The top's reconstruction and cover were chosen, and weren't tested against others. For this record DFT relaxed all but the 64 held atoms of the slab's 149 (Si₁₁₃H₃₆), in a periodic cell of 15.61 by 15.61 Å at 90° (2.44 nm²) that is 25 Å high.", "dft": "Plane-wave PAW DFT in our DFT code, with a cutoff of 510 eV (around which the plane waves fade out), the single k-point (0.25, 0.25), Gaussian smearing of 0.02 eV and a dipole correction. Structures were converged on r²SCAN+rVV10's own forces, to 0.03 eV/Å unless a doubt says otherwise, by our optimiser, in which a learned potential only chooses the next point. Each energy is then a single point with a search for lower electronic states, magnetic ones included. The values in HSE06-D3(BJ), rev-vdW-DF2 and RPBE are such single points on r²SCAN+rVV10's structures, and not those methods' own minima or saddles. RPBE has no dispersion term, so can put a state that dispersion binds, as it does a large adsorbed molecule, far too high.", "search": "Paths were searched with the potential PET-MAD (PET-MAD-S 1.6, learned from r²SCAN without spin), with D3(BJ) added. From 13 choices of reacting atoms it relaxed 117 poses with the bonds half made, tried to climb from 17 of them to saddles, and drove the bonds from 26 other starts, and found 14 paths, repeats included. The choices were of these sorts: the group's H moves to a surface Si atom that is two bonds from its site, and its Si atom bonds to a surface Si atom that is bonded to its site; the group's H moves to a surface Si atom that is two bonds from its site, and its Si atom bonds to a surface Si atom that is two bonds from its site; the group's H moves to a surface Si atom that is two bonds from its site, and its Si atom bonds to a surface Si atom that is three or more bonds from its site; the group's H moves to a surface Si atom that is three or more bonds from its site, and its Si atom bonds to a surface Si atom that is bonded to its site; the group's H moves to a surface Si atom that is three or more bonds from its site, and its Si atom bonds to a surface Si atom that is two bonds from its site; the group's H moves to a surface Si atom that is three or more bonds from its site, and its Si atom bonds to a surface Si atom that is three or more bonds from its site. 3 of the lowest paths were then tried in DFT. The record gives one that runs downhill from the gas if there is one, and otherwise the lowest, preferring those without side reactions. Each saddle has a negative curvature in DFT, and was followed down on both sides. A lower path, or another reaction altogether, may exist.", "zero_point_terms": "They are harmonic, from the vibrations of 13 atoms at and around the reacting bonds, with all the others held. Each is for r²SCAN+rVV10's own states, and needn't suit a method whose value is between others.", "warnings": "The optimiser's points go through the program's interface for dynamics, which can warn of a trajectory's energy whenever the search jumps to an unrelated structure. A real change of electronic state at a given structure shows against its single point, and is then listed as a doubt."}, "known_errors": ["This sort of step missed our check against measurements. Against a barrier that we estimated from the measured lifetime of SiH₃ on Si(001) and an assumed prefactor, with zero-point terms added and the lowest of our mechanisms, r²SCAN+rVV10 was 0.34 eV too low (36% of its size). On the same structures the error was 0.34 eV (37%) in HSE06-D3(BJ), 0.53 eV (56%) in rev-vdW-DF2, 0.40 eV (43%) in RPBE.", "In 94 random steps of this kind, a second search with two to four times the tries found a path more than 0.1 eV lower, or one with no barrier, in 6, where barriers averaged 1.0 eV. Six slower ones hadn't ended, and neither search can find a mechanism that wasn't among its routes.", "On our structures, mostly of non-metals, VASP's single points repeated 133 of r²SCAN+rVV10's barriers to 0.008 eV on average (1% of their mean size), and 159 reaction energies to 0.012 eV (1%). A finer k-mesh moved such values by under 0.01 eV on average (under 1%), and by 0.17 eV at most.", "Energies are electronic ones, extrapolated to no smearing, with no zero-point, thermal or entropy terms and no spin–orbit coupling. They hold for this slab and coverage, and the slab's size wasn't varied for this case."], "doubts": ["Some of these results are doubtful; see the notes after them."], "reacting_bonds": {"site_and_mechanism": "the group's H moves to a surface Si atom that is three or more bonds from its site, and its Si atom bonds to a surface Si atom that is two bonds from its site", "bonds_to_form": ["H147–Si10", "Si146–Si7"], "bonds_to_break": ["Si146–H147"]}, "outcome": "Two saddles were found on the path.", "values": [{"quantity": "barrier", "definition": "The energy of saddle 1 less that of the surface before the step. It's the path's largest rise from a minimum to a later saddle. The path itself starts 0.05 eV above the latter, and no barrier between those two was calculated.", "eV": {"r²SCAN+rVV10": 0.88, "HSE06-D3(BJ)": 1.0, "rev-vdW-DF2": 1.01, "RPBE": 1.12}, "agreement": "The slab's 3 methods with dispersion span 0.13 eV, or 15% of r²SCAN+rVV10's value.", "zero_point_term_to_add_eV": {"r²SCAN+rVV10": -0.11}}, {"quantity": "reverse barrier", "definition": "The energy of saddle 1 less that of the path's end. It's the largest such rise on the way back from the path's end.", "eV": {"r²SCAN+rVV10": 1.61, "HSE06-D3(BJ)": 1.59, "rev-vdW-DF2": 1.38, "RPBE": 1.41}, "agreement": "The slab's 3 methods with dispersion span 0.23 eV, or 14% of r²SCAN+rVV10's value.", "zero_point_term_to_add_eV": {"r²SCAN+rVV10": -0.12}}, {"quantity": "reaction energy", "definition": "The energy of the path's end less that of the surface before the step. It's negative where the step releases energy. The product is the minimum in which this path ends, and may not be the lowest.", "eV": {"r²SCAN+rVV10": -0.73, "HSE06-D3(BJ)": -0.59, "rev-vdW-DF2": -0.37, "RPBE": -0.29}, "agreement": "The slab's 3 methods with dispersion agree on the sign, and span 0.36 eV, or 49% of r²SCAN+rVV10's value. RPBE, without dispersion, has the same sign as r²SCAN+rVV10.", "zero_point_term_to_add_eV": {"r²SCAN+rVV10": 0.02}}, {"quantity": "reaction energy to the lowest product found", "definition": "The same equation's energy, to the lowest product of a separate search over sites and conformers, which a learned potential proposed and DFT relaxed. No path to that product was calculated. This case's series take this value. Its route or site, before it relaxed: the group's H moves to a surface Si atom that is three or more bonds from its site, and its Si atom bonds to a surface Si atom that is two bonds from its site. In it Si7 is bonded to Si23, Si8, Si146 and Si19; Si8 is bonded to H148, Si24, Si20 and Si7; Si146 is bonded to H149, H147, Si11 and Si7; H148 is bonded to Si8.", "eV": {"r²SCAN+rVV10": -0.88, "HSE06-D3(BJ)": -0.81, "rev-vdW-DF2": -0.73, "RPBE": -0.65}, "agreement": "The slab's 3 methods with dispersion agree on the sign, and span 0.15 eV, or 17% of r²SCAN+rVV10's value. RPBE, without dispersion, has the same sign as r²SCAN+rVV10."}], "rate_constants": {"about": "log₁₀ of rates in s⁻¹ over one saddle at one site, by harmonic transition-state theory. Each takes its method's energies, and r²SCAN+rVV10's quantum vibrations of the atoms that the zero-point terms cover, with those under 50 cm⁻¹ raised to that. The spread is that of the methods with dispersion. It isn't the whole error, since tunnelling, other paths, anharmonic motion and the other atoms' entropy are left out. None is given where a barrier is too low for the theory, or from a molecule that the method binds by under 3kT. They haven't been checked against measurements, and aren't rates of growth or etching.", "tables": [{"of": "From the surface before the step over saddle 1.", "rates": [{"celsius": 400, "log10_per_second": {"r²SCAN+rVV10": 6.5, "HSE06-D3(BJ)": 5.6, "rev-vdW-DF2": 5.6, "RPBE": 4.7}, "spread_in_decades": 0.9}, {"celsius": 600, "log10_per_second": {"r²SCAN+rVV10": 7.9, "HSE06-D3(BJ)": 7.2, "rev-vdW-DF2": 7.2, "RPBE": 6.5}, "spread_in_decades": 0.7}, {"celsius": 800, "log10_per_second": {"r²SCAN+rVV10": 8.8, "HSE06-D3(BJ)": 8.2, "rev-vdW-DF2": 8.2, "RPBE": 7.7}, "spread_in_decades": 0.6}, {"celsius": 1000, "log10_per_second": {"r²SCAN+rVV10": 9.4, "HSE06-D3(BJ)": 8.9, "rev-vdW-DF2": 8.9, "RPBE": 8.5}, "spread_in_decades": 0.5}]}, {"of": "Backwards from the path's end over saddle 1.", "rates": [{"celsius": 400, "log10_per_second": {"r²SCAN+rVV10": 2.6, "HSE06-D3(BJ)": 2.8, "rev-vdW-DF2": 4.3, "RPBE": 4.1}, "spread_in_decades": 1.7}, {"celsius": 600, "log10_per_second": {"r²SCAN+rVV10": 5.3, "HSE06-D3(BJ)": 5.4, "rev-vdW-DF2": 6.6, "RPBE": 6.4}, "spread_in_decades": 1.3}, {"celsius": 800, "log10_per_second": {"r²SCAN+rVV10": 7.0, "HSE06-D3(BJ)": 7.1, "rev-vdW-DF2": 8.1, "RPBE": 7.9}, "spread_in_decades": 1.1}, {"celsius": 1000, "log10_per_second": {"r²SCAN+rVV10": 8.1, "HSE06-D3(BJ)": 8.2, "rev-vdW-DF2": 9.0, "RPBE": 8.9}, "spread_in_decades": 0.9}]}]}, "notes": ["Where two minima follow each other on the path, the saddle between them wasn't located. They can differ in conformation or in bonding.", "HSE06-D3(BJ)'s values are less sure, since the program warned of the surface before the step, saddle 1, saddle 2 and the path's end (dispersion reference change)."], "states": {"about": "All of these are r²SCAN+rVV10's, unless a key names another method. An atom's number is its place in the cell, and a bonded neighbour is any atom within about 1.3 times the sum of the covalent radii, which at a saddle can be a mere contact. Energies count from the surface before the step, with any arriving gas far away. An imaginary wavenumber is from DFT's curvature along a direction that the optimiser's model gave, so its size is a lower limit. Stiff vibrations are the harmonic ones above 1300 cm⁻¹, of the atoms around the reacting bonds alone. Bader's charges are left out where their basins were doubtful, and on a slab with covalent bonds between like atoms, where their signs can mislead. Löwdin's are on another scale, and are too positive by the electrons that their orbitals miss, as their mean shows. Atoms' moments are Hirshfeld's. A slab's gap and edges are those of the whole thin slab at its k-points, surface states and underside included, so they aren't the material's own. Those points omit Γ, so they can overstate even the slab's gap, and serve only to compare states. The dipole is the whole cell's, and is positive where its positive end is on top.", "in_order": [{"state": "the surface before the step", "is": "a minimum", "energy_eV": 0.0, "lengths_Å": {"H147–Si10": 4.02, "Si146–Si7": 4.87, "Si146–H147": 1.49}, "stiff_vibrations_per_cm": [2191, 2211, 2218], "bonded_neighbours_Å": {"Si7": "Si8 2.31, Si19 2.34, Si23 2.35", "Si10": "Si9 2.33, Si22 2.35, Si26 2.35", "Si146": "H148 1.48, H149 1.48, H147 1.49, Si11 2.34", "H147": "Si146 1.49"}, "loewdin_charges_e": {"Si7": 0.21, "Si10": 0.23, "Si146": 0.42, "H147": -0.07, "mean of all atoms": 0.04}, "gap_eV": {"r²SCAN+rVV10": 0.48, "HSE06-D3(BJ)": 0.85}, "band_edges_from_the_vacuum_eV": {"r²SCAN+rVV10": {"highest_filled": -5.23, "lowest_empty": -4.74}, "HSE06-D3(BJ)": {"highest_filled": -5.39, "lowest_empty": -4.54}}, "dipole_e_Å": -0.25}, {"state": "the path's start", "is": "a minimum", "energy_eV": 0.05, "lengths_Å": {"H147–Si10": 3.82, "Si146–Si7": 4.85, "Si146–H147": 1.49}}, {"state": "saddle 1", "is": "a saddle", "energy_eV": 0.88, "lengths_Å": {"H147–Si10": 1.66, "Si146–Si7": 4.92, "Si146–H147": 2.0}, "angles_deg": {"Si146–H147–Si10": 154, "H147–Si146–Si7": 109}, "imaginary_wavenumber_per_cm": 875, "stiff_vibrations_per_cm": [2174, 2203], "bonded_neighbours_Å": {"Si7": "Si8 2.31, Si19 2.34, Si23 2.35", "Si10": "H147 1.66, Si26 2.36, Si22 2.36, Si9 2.46", "Si146": "H149 1.49, H148 1.49, Si11 2.36", "H147": "Si10 1.66"}, "loewdin_charges_e": {"Si7": 0.21, "Si10": 0.14, "Si146": 0.34, "H147": -0.07, "mean of all atoms": 0.04}, "moments_muB": {"cell": 2.0, "Si9": 0.61, "Si146": 0.37, "Si10": 0.24}, "gap_eV": {"r²SCAN+rVV10": 0.53, "HSE06-D3(BJ)": 0.84}, "dipole_e_Å": -0.16}, {"state": "intermediate 1", "is": "a minimum", "energy_eV": 0.46, "lengths_Å": {"H147–Si10": 1.49, "Si146–Si7": 4.86, "Si146–H147": 3.83}}, {"state": "intermediate 2", "is": "a minimum", "energy_eV": 0.47, "lengths_Å": {"H147–Si10": 1.49, "Si146–Si7": 4.67, "Si146–H147": 4.06}}, {"state": "saddle 2", "is": "a saddle", "energy_eV": 0.51, "lengths_Å": {"H147–Si10": 1.49, "Si146–Si7": 4.54, "Si146–H147": 4.07}, "angles_deg": {"Si146–H147–Si10": 118, "H147–Si146–Si7": 100}, "imaginary_wavenumber_per_cm": 116, "stiff_vibrations_per_cm": [2163, 2176, 2205], "bonded_neighbours_Å": {"Si7": "Si8 2.28, Si23 2.34, Si19 2.34", "Si10": "H147 1.49, Si26 2.38, Si22 2.38, Si9 2.40", "Si146": "H148 1.49, H149 1.49, Si11 2.31", "H147": "Si10 1.49"}, "loewdin_charges_e": {"Si7": 0.1, "Si10": 0.16, "Si146": 0.27, "H147": -0.04, "mean of all atoms": 0.04}, "moments_muB": {"cell": 0.0, "Si146": -0.73, "Si9": 0.58, "Si8": -0.31, "Si7": 0.26}, "gap_eV": {"r²SCAN+rVV10": 0.48, "HSE06-D3(BJ)": 0.79}, "dipole_e_Å": -0.17}, {"state": "the path's end", "is": "a minimum", "energy_eV": -0.73, "lengths_Å": {"H147–Si10": 1.49, "Si146–Si7": 2.42, "Si146–H147": 4.53}, "stiff_vibrations_per_cm": [2149, 2160, 2171], "bonded_neighbours_Å": {"Si7": "Si23 2.36, Si8 2.39, Si146 2.42, Si19 2.43", "Si10": "H147 1.49, Si26 2.37, Si22 2.38, Si9 2.40", "Si146": "H148 1.49, H149 1.49, Si11 2.41, Si7 2.42", "H147": "Si10 1.49"}, "loewdin_charges_e": {"Si7": 0.0, "Si10": 0.16, "Si146": 0.35, "H147": -0.04, "mean of all atoms": 0.04}, "moments_muB": {"cell": 0.0, "Si8": -0.58, "Si9": 0.58}, "gap_eV": {"r²SCAN+rVV10": 0.63, "HSE06-D3(BJ)": 0.98}, "dipole_e_Å": -0.12}]}, "structures": {"about": "Positions in Å of the reacting groups and the atoms that hold them, with the vacuum along +z. The slab is periodic in its plane, so two bonded atoms may be printed a cell apart. The minima and saddles are r²SCAN+rVV10's.", "the path's start": "Si7 8.84 3.87 14.43; Si8 11.05 3.92 15.09; Si9 0.85 7.80 14.77; Si10 3.16 7.80 14.66; Si11 8.60 7.80 14.90; Si19 7.92 1.84 13.73; Si22 3.79 5.75 13.71; Si23 7.92 5.89 13.66; Si26 3.79 9.85 13.71; Si146 7.69 7.79 17.06; H147 6.21 7.76 16.96; H148 8.16 6.58 17.79; H149 8.11 9.01 17.79", "saddle 1": "Si7 8.82 3.88 14.42; Si8 11.03 3.92 15.10; Si9 0.98 7.80 14.90; Si10 3.43 7.80 14.80; Si11 8.39 7.80 14.91; Si19 7.92 1.84 13.72; Si22 3.81 5.78 13.66; Si23 7.90 5.89 13.61; Si26 3.81 9.83 13.66; Si146 6.60 7.79 16.44; H147 4.67 7.80 15.91; H148 6.51 6.54 17.25; H149 6.51 8.98 17.32", "saddle 2": "Si7 8.70 3.89 14.53; Si8 10.96 3.91 14.88; Si9 0.83 7.81 14.84; Si10 3.23 7.81 14.88; Si11 8.59 7.80 14.91; Si19 7.92 1.83 13.73; Si22 3.78 5.81 13.72; Si23 7.92 5.91 13.65; Si26 3.78 9.80 13.71; Si146 7.69 7.55 17.02; H147 3.69 7.81 16.29; H148 7.81 8.72 17.94; H149 6.29 7.06 17.00", "the path's end": "Si7 8.51 4.10 14.87; Si8 10.90 3.98 14.80; Si9 0.84 7.80 14.84; Si10 3.24 7.80 14.87; Si11 8.57 7.56 14.88; Si19 7.90 1.99 13.83; Si22 3.81 5.80 13.71; Si23 7.99 5.85 13.37; Si26 3.77 9.80 13.71; Si146 7.80 5.85 16.39; H147 3.72 7.80 16.29; H148 8.18 5.84 17.83; H149 6.31 5.86 16.29"}, "notes_on_the_results": {"doubts": ["In at least one state a bare dimer is flat, with opposed spins, where the clean face's are buckled. ", "The program warned of the lowest product in HSE06-D3(BJ) (dispersion reference change).", "Another proposed path, which might be lower, came to nothing in DFT. The path has a hump, at which no saddle was found.", "The total spin changes between the path's start and saddle 1. The crossing between the spin states wasn't calculated, and may lie higher or slow the step.", "The total spin changes between saddle 1 and intermediate 1. The crossing between the spin states wasn't calculated, and may lie higher or slow the step."]}, "run_times": ["relaxations with the learned potential PET-MAD and D3(BJ) (149 atoms): 51 s on 8 vCPUs (Intel Xeon).", "r²SCAN+rVV10 relaxation in our DFT code, with the learned potential PET-MAD choosing the steps, 12 runs (149 atoms): 74 to 469 s each on 16 vCPUs (AMD EPYC, Intel Xeon).", "r²SCAN+rVV10 single point in our DFT code, with a search for lower electronic states, 23 runs (149 atoms): 170 to 1,095 s each on 16 vCPUs (AMD EPYC, Intel Xeon).", "search for the step's paths with the learned potential PET-MAD and D3(BJ) (149 atoms): 10,458 s on 16 vCPUs (AMD EPYC).", "r²SCAN+rVV10 search for saddles and their ends in our DFT code, with the learned potential PET-MAD choosing the steps, 2 runs (149 atoms): 3,164 to 28,430 s each on 16 vCPUs (AMD EPYC, Intel Xeon 6975P-C).", "rev-vdW-DF2 single point in our DFT code, with a search for lower electronic states, 2 runs (149 atoms): 84 to 226 s each on 16 vCPUs (Intel Xeon).", "RPBE single point in our DFT code, with a search for lower electronic states, 2 runs (149 atoms): 109 to 402 s each on 16 vCPUs (AMD EPYC, Intel Xeon).", "HSE06-D3(BJ) single point in our DFT code, with a search for lower electronic states, 2 runs (149 atoms): 1,038 to 1,724 s each on 16 vCPUs (Intel Xeon).", "rev-vdW-DF2 single points on 3 structures in our DFT code, with a search for lower electronic states (149 atoms): 683 s on 16 vCPUs (Intel Xeon).", "RPBE single points on 3 structures in our DFT code, with a search for lower electronic states (149 atoms): 486 s on 16 vCPUs (Intel Xeon).", "HSE06-D3(BJ) single points on 3 structures in our DFT code, with a search for lower electronic states (149 atoms): 2,493 s on 16 vCPUs (AMD EPYC).", "r²SCAN+rVV10 force constants by finite differences in our DFT code, 4 runs (149 atoms): 894 to 6,097 s each on 16 vCPUs (AMD EPYC, Intel Xeon).", "search for the lowest product with the learned potential PET-MAD and D3(BJ) (149 atoms): 270 s on 16 vCPUs (Intel Xeon)."]}